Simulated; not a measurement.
{"formula": "C18H14N2", "space_group": "Pc", "property": "band gap", "method": {"name": "HSE06, without phonons or spin–orbit coupling, but for the values that name the coupling", "program": "dft", "known_error": ""}, "notes": ["HSE06's band edges were sought on its k-mesh, at points where the ground state's bands lie at or near their edges, and where its own levels pointed to a narrower gap. So a place that symmetry doesn't fix is usually taken from those bands, and is only rough.", "Coordinates of k are in the reciprocal axes of the conventional cell."], "values": {"band_gap_eV": 3.8, "gap_type": "indirect", "valence_top_at": "zone-boundary point k = (0.5, 0.5, 0)", "conduction_bottom_at": "zone-boundary point k = (0.5, 0, 0)", "least_direct_gap_eV": 3.92, "least_direct_gap_at": "near k = (0.07, 0.21, 0.02)", "band_gap_with_spin_orbit_eV": 3.8}, "structure": {"cell": {"a": 8.033, "b": 9.118, "c": 9.505, "beta": 110.5}, "sites": [["C", "2a", 0, 0.0167, 0], ["C", "2a", 0.0643, 0.3856, 0.9309], ["C", "2a", 0.1061, 0.149, 0.07], ["C", "2a", 0.1071, 0.4881, 0.838], ["C", "2a", 0.146, 0.2508, 0.9617], ["C", "2a", 0.2293, 0.4531, 0.7726], ["C", "2a", 0.2724, 0.2115, 0.8942], ["C", "2a", 0.3123, 0.3139, 0.7966], ["C", "2a", 0.359, 0.0739, 0.9185], ["C", "2a", 0.4352, 0.2739, 0.7269], ["C", "2a", 0.4786, 0.0387, 0.85], ["C", "2a", 0.5175, 0.1395, 0.7533], ["C", "2a", 0.6528, 0.3466, 0.2406], ["C", "2a", 0.6668, 0.3918, 0.3855], ["C", "2a", 0.7414, 0.2232, 0.2174], ["C", "2a", 0.7677, 0.3139, 0.5124], ["C", "2a", 0.8445, 0.1444, 0.3437], ["C", "2a", 0.8542, 0.1895, 0.4887], ["H", "2a", 0.0336, 0.2089, 0.1303], ["H", "2a", 0.0421, 0.4058, 0.3193], ["H", "2a", 0.2294, 0.112, 0.1567], ["H", "2a", 0.2638, 0.4691, 0.201], ["H", "2a", 0.3299, -0.0057, 0.9912], ["H", "2a", 0.4621, 0.3513, 0.6507], ["H", "2a", 0.5422, 0.0679, 0.3694], ["H", "2a", 0.5695, 0.4084, 0.1441], ["H", "2a", 0.6119, 0.1098, 0.6999], ["H", "2a", 0.597, 0.4896, 0.3986], ["H", "2a", 0.7264, 0.1875, 0.1047], ["H", "2a", 0.7786, 0.3486, 0.6245], ["H", "2a", 0.9653, 0.0664, 0.6963], ["H", "2a", 0.9676, 0.4156, 0.9821], ["N", "2a", 0.9391, 0.0154, 0.3554], ["N", "2a", 0.9549, 0.0847, 0.585]], "relaxed_in": "r²SCAN+rVV10", "starting_structure": "a measured one from the Crystallography Open Database"}, "ground_state": {"method": "r²SCAN+rVV10", "program": "dft", "energy_above_hull_meV_per_atom": 149, "band_gap_eV": 3.14, "magnetic_order": "none"}, "notes_on_the_results": {"notes": ["Spin–orbit coupling doesn't change the gap in r²SCAN on this structure, and so is taken not to change HSE06's.", "The remaining notes are on the crystal's structure and ground state.", "Its volume ends 6% smaller than in the measured structure from which it began. The calculation leaves out thermal and zero-point expansion."]}, "run_times": {"this_property": ["HSE06 single point with band energies (68 atoms, 12 k-points, bands at 7 k-points): 25 s on 32 vCPUs (AMD EPYC).", "r²SCAN single point, 2 runs (68 atoms): 8 s (16 k-points) and 18 s (60 k-points) on 16 vCPUs.", "r²SCAN single point with band energies, 3 runs (68 atoms, 16 k-points): from 13 s (bands at 10 k-points) to 33 s (bands at 53 k-points) on 16 vCPUs (AMD EPYC), summing to 74 s.", "r²SCAN+SOC single point with band energies (68 atoms, 16 k-points, with a search for the band edges over many further k-points): 2.6 min on 16 vCPUs (AMD EPYC).", "Together these used 82 vCPU-minutes.", "Of these, the runs added for a study of the band edges with spin–orbit coupling (methods run: r²SCAN, r²SCAN+SOC) used 69 vCPU-minutes.", "A calculation may also rest on runs that weren't added for it."]}}